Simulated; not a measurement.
{"series": "Binding of NH₃, to give Ru(II) with n × ammonia, at a net charge of +2", "what_changes": "the number of ligands, n", "about": "These values are gathered from the members' own records, and the series may have further members that aren't given here. A pair of members is compared in the methods that have both. The methods disagree on it if two put it in opposite orders, each by more than any stated margin, and it's otherwise too close to tell if one is within that margin. Signs are counted likewise. A percentage is null where the mean size is within the margin. Agreement between methods doesn't show that they're right.", "quantities": [{"quantity": "log₁₀ K of binding, with 12 outer waters", "methods_and_checks": ["Single points in def2-TZVPD and SMD water, with any CCSD(T) in a local approximation (DLPNO) and near its basis limit, on B3LYP-D4's structures and vibrations of the lowest forms that a learned potential proposed, at 25 °C. Any CCSD(T) has ωB97M-V's outer waters. All methods share their arrangements, which scatter by about 6 kJ/mol a solute, so small differences between members may be chance. Against 553 binding constants that were measured, or follow from measured constants, ωB97M-V's values with 12 outer waters were 2.5 powers of ten off on average (50% of their mean size), with a mean error of +1.8. The other methods' average misses were: PBE0-D3(BJ) 3.3, r²SCAN-D4 2.9, CCSD(T) 2.5 (on 131). Between like-charged cases that differ only in the ion or the ligand, the 2741 changes were off by 67% of their measured mean size, and 92% of the 1754 of a power of ten or more had the right sign. Within one oxidation state, the 2708 changes were off by 67% of their measured mean size, and 92% of the 1736 of a power of ten or more had the right sign. The check of ωB97M-V, whose marks were 2 powers of ten, 50% and 85%, was missed."], "members": [{"member": "n = 1", "note": "[Ru(H₂O)₆]²⁺ + NH₃ ⇌ [Ru(NH₃)(H₂O)₅]²⁺ + H₂O. Its record lists a doubt.", "ωB97M-V": 9.1, "PBE0-D3(BJ)": 10.3, "r²SCAN-D4": 9.8, "CCSD(T)": 9.7}, {"member": "n = 2", "note": "[Ru(NH₃)(H₂O)₅]²⁺ + NH₃ ⇌ [Ru(NH₃)₂(H₂O)₄]²⁺ + H₂O.", "ωB97M-V": 8.6, "PBE0-D3(BJ)": 8.8, "r²SCAN-D4": 8.4, "CCSD(T)": 9.1}, {"member": "n = 3", "note": "[Ru(NH₃)₂(H₂O)₄]²⁺ + NH₃ ⇌ [Ru(NH₃)₃(H₂O)₃]²⁺ + H₂O.", "ωB97M-V": 6.1, "PBE0-D3(BJ)": 7.4, "r²SCAN-D4": 6.6, "CCSD(T)": 6.6}, {"member": "n = 4", "note": "[Ru(NH₃)₃(H₂O)₃]²⁺ + NH₃ ⇌ [Ru(NH₃)₄(H₂O)₂]²⁺ + H₂O.", "ωB97M-V": 6.0, "PBE0-D3(BJ)": 5.0, "r²SCAN-D4": 5.5, "CCSD(T)": 6.4}, {"member": "n = 5", "note": "[Ru(NH₃)₄(H₂O)₂]²⁺ + NH₃ ⇌ [Ru(NH₃)₅(H₂O)]²⁺ + H₂O.", "ωB97M-V": 5.6, "PBE0-D3(BJ)": 5.4, "r²SCAN-D4": 5.3, "CCSD(T)": 6.2}, {"member": "n = 6", "note": "[Ru(NH₃)₅(H₂O)]²⁺ + NH₃ ⇌ [Ru(NH₃)₆]²⁺ + H₂O.", "ωB97M-V": 4.9, "PBE0-D3(BJ)": 6.6, "r²SCAN-D4": 5.8, "CCSD(T)": 5.5}], "agreement": {"margin": 0.5, "all methods": {"on_each_member's_sign": {"agree": 6, "disagree": 0}, "on_each_pair's_order": {"agree": 9, "disagree": 2, "too_close_to_tell": 4}}, "PBE0-D3(BJ) against ωB97M-V": {"on_each_member's_sign": {"agree": 6, "disagree": 0}, "on_each_pair's_order": {"agree": 9, "disagree": 2, "too_close_to_tell": 4}, "mean_difference": 0.533, "mean_absolute_difference_as_percent_of_the_mean_size": 13.9, "mean_absolute_difference_in_changes_between_members_as_percent_of_their_mean_size": 63.1}, "r²SCAN-D4 against ωB97M-V": {"on_each_member's_sign": {"agree": 6, "disagree": 0}, "on_each_pair's_order": {"agree": 9, "disagree": 0, "too_close_to_tell": 6}, "mean_difference": 0.183, "mean_absolute_difference_as_percent_of_the_mean_size": 7.7, "mean_absolute_difference_in_changes_between_members_as_percent_of_their_mean_size": 35.5}, "CCSD(T) against ωB97M-V": {"on_each_member's_sign": {"agree": 6, "disagree": 0}, "on_each_pair's_order": {"agree": 11, "disagree": 0, "too_close_to_tell": 4}, "mean_difference": 0.533, "mean_absolute_difference_as_percent_of_the_mean_size": 7.9, "mean_absolute_difference_in_changes_between_members_as_percent_of_their_mean_size": 4.7}}}, {"quantity": "log₁₀ K of binding, with no outer waters", "methods_and_checks": ["Single points in def2-TZVPD and SMD water, with any CCSD(T) in a local approximation (DLPNO) and near its basis limit, on B3LYP-D4's structures and vibrations of the lowest forms that a learned potential proposed, at 25 °C. Each species' form was chosen by ωB97M-V, allowing for outer waters, and so needn't be its lowest without them, or in another method. Against 553 binding constants that were measured, or follow from measured constants, ωB97M-V's values with no outer waters were 9.3 powers of ten off on average (185% of their mean size), with a mean error of +9.3. The other methods' average misses were: PBE0-D3(BJ) 10.0, r²SCAN-D4 10.1, LC-ωPBE-D3(BJ) 10.4, CCSD(T) 9.1 (on 188). Between like-charged cases that differ only in the ion or the ligand, the 2741 changes were off by 121% of their measured mean size, and 93% of the 1754 of a power of ten or more had the right sign. Within one oxidation state, the 2708 changes were off by 120% of their measured mean size, and 93% of the 1736 of a power of ten or more had the right sign. The check of ωB97M-V, whose marks were 2 powers of ten, 50% and 85%, was missed."], "members": [{"member": "n = 1", "note": "[Ru(H₂O)₆]²⁺ + NH₃ ⇌ [Ru(NH₃)(H₂O)₅]²⁺ + H₂O. Its record lists a doubt.", "ωB97M-V": 9.7, "PBE0-D3(BJ)": 11.1, "r²SCAN-D4": 10.7, "LC-ωPBE-D3(BJ)": 10.8, "CCSD(T)": 10.3}, {"member": "n = 2", "note": "[Ru(NH₃)(H₂O)₅]²⁺ + NH₃ ⇌ [Ru(NH₃)₂(H₂O)₄]²⁺ + H₂O.", "ωB97M-V": 8.6, "PBE0-D3(BJ)": 10.0, "r²SCAN-D4": 9.5, "LC-ωPBE-D3(BJ)": 9.7, "CCSD(T)": 9.1}, {"member": "n = 3", "note": "[Ru(NH₃)₂(H₂O)₄]²⁺ + NH₃ ⇌ [Ru(NH₃)₃(H₂O)₃]²⁺ + H₂O.", "ωB97M-V": 8.4, "PBE0-D3(BJ)": 9.9, "r²SCAN-D4": 9.3, "LC-ωPBE-D3(BJ)": 9.5, "CCSD(T)": 8.9}, {"member": "n = 4", "note": "[Ru(NH₃)₃(H₂O)₃]²⁺ + NH₃ ⇌ [Ru(NH₃)₄(H₂O)₂]²⁺ + H₂O.", "ωB97M-V": 7.3, "PBE0-D3(BJ)": 8.4, "r²SCAN-D4": 7.8, "LC-ωPBE-D3(BJ)": 8.3, "CCSD(T)": 7.8}, {"member": "n = 5", "note": "[Ru(NH₃)₄(H₂O)₂]²⁺ + NH₃ ⇌ [Ru(NH₃)₅(H₂O)]²⁺ + H₂O.", "ωB97M-V": 6.4, "PBE0-D3(BJ)": 6.8, "r²SCAN-D4": 6.9, "LC-ωPBE-D3(BJ)": 6.5, "CCSD(T)": 7.0}, {"member": "n = 6", "note": "[Ru(NH₃)₅(H₂O)]²⁺ + NH₃ ⇌ [Ru(NH₃)₆]²⁺ + H₂O.", "ωB97M-V": 6.2, "PBE0-D3(BJ)": 7.3, "r²SCAN-D4": 6.7, "LC-ωPBE-D3(BJ)": 7.1, "CCSD(T)": 6.8}], "agreement": {"margin": 0.5, "all methods": {"on_each_member's_sign": {"agree": 6, "disagree": 0}, "on_each_pair's_order": {"agree": 13, "disagree": 0, "too_close_to_tell": 2}}, "PBE0-D3(BJ) against ωB97M-V": {"on_each_member's_sign": {"agree": 6, "disagree": 0}, "on_each_pair's_order": {"agree": 13, "disagree": 0, "too_close_to_tell": 2}, "mean_difference": 1.15, "mean_absolute_difference_as_percent_of_the_mean_size": 14.8, "mean_absolute_difference_in_changes_between_members_as_percent_of_their_mean_size": 26.6}, "r²SCAN-D4 against ωB97M-V": {"on_each_member's_sign": {"agree": 6, "disagree": 0}, "on_each_pair's_order": {"agree": 13, "disagree": 0, "too_close_to_tell": 2}, "mean_difference": 0.717, "mean_absolute_difference_as_percent_of_the_mean_size": 9.2, "mean_absolute_difference_in_changes_between_members_as_percent_of_their_mean_size": 16.3}, "LC-ωPBE-D3(BJ) against ωB97M-V": {"on_each_member's_sign": {"agree": 6, "disagree": 0}, "on_each_pair's_order": {"agree": 13, "disagree": 0, "too_close_to_tell": 2}, "mean_difference": 0.883, "mean_absolute_difference_as_percent_of_the_mean_size": 11.4, "mean_absolute_difference_in_changes_between_members_as_percent_of_their_mean_size": 22.6}, "CCSD(T) against ωB97M-V": {"on_each_member's_sign": {"agree": 6, "disagree": 0}, "on_each_pair's_order": {"agree": 13, "disagree": 0, "too_close_to_tell": 2}, "mean_difference": 0.55, "mean_absolute_difference_as_percent_of_the_mean_size": 7.1, "mean_absolute_difference_in_changes_between_members_as_percent_of_their_mean_size": 3.6}}}, {"quantity": "the product's shortest bond from the centre to that ligand, in Å", "methods_and_checks": ["B3LYP-D4 in C-PCM water, with no outer waters. Each species' form was chosen by ωB97M-V, allowing for outer waters, and so needn't be its lowest without them, or in another method."], "members": [{"member": "n = 1", "note": "In [Ru(NH₃)(H₂O)₅]²⁺.", "B3LYP-D4": 2.099}, {"member": "n = 2", "note": "In [Ru(NH₃)₂(H₂O)₄]²⁺.", "B3LYP-D4": 2.102}, {"member": "n = 3", "note": "In [Ru(NH₃)₃(H₂O)₃]²⁺.", "B3LYP-D4": 2.104}, {"member": "n = 4", "note": "In [Ru(NH₃)₄(H₂O)₂]²⁺.", "B3LYP-D4": 2.108}, {"member": "n = 5", "note": "In [Ru(NH₃)₅(H₂O)]²⁺.", "B3LYP-D4": 2.114}, {"member": "n = 6", "note": "In [Ru(NH₃)₆]²⁺.", "B3LYP-D4": 2.149}]}]}